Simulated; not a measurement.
{"formula": "GaTiV3Se8", "space_group": "R3m", "property": "magnetocrystalline anisotropy and orbital moments", "method": {"name": "r²SCAN with spin–orbit coupling, in the projected form, by second variation, without the spins' canting", "program": "dft", "known_error": "Our tests hardly cover such a crystal, and so don't give its error. r²SCAN has no unique form for spins that can tilt. On 60 random magnets with small cells, in the DFT code but with older PAW data and coarser k-meshes, the spin–orbit part in its multicollinear form, which we trust less, differed from the projected form's by a median of 21%, and had the other sign for 6."}, "notes": ["These values belong to the calculated collinear order, which may well not be the real one, and another order would have others.", "The anisotropy field is 2K/M, the magnetic hardness is √(K/μ₀M²), and the bound on the energy product is for a coercivity as large as that field.", "The anisotropy is for 0 K, and includes the dipolar energy. We haven't tested the orbital moments against measurements.", "An element's sites are numbered as they come in the structure.", "The remaining notes are on the crystal's structure and ground state.", "r²SCAN can choose the wrong magnetic order, or give one to a crystal that really has none."], "caution": "Some of these results are doubtful; see the notes after them.", "structure": {"cell": {"a": 7.308, "c": 18.057}, "sites": [["Ga", "3a", 0, 0, 0], ["Ti", "3a", 0, 0, 0.3906], ["V", "9b", 0.189, 0.811, 0.2038], ["Se", "3a", 0, 0, 0.1359], ["Se", "3a", 0, 0, 0.6275], ["Se", "9b", 0.1695, 0.8305, 0.4557], ["Se", "9b", 0.1789, 0.8211, 0.9524]], "relaxed_in": "r²SCAN", "starting_structure": "a guess, made by putting other elements into another crystal's structure, and relaxing or resizing it with learned potentials"}, "values": {"anisotropy_constant_MJ_per_m3": 0.23, "anisotropy_energy_meV_per_magnetic_atom": 0.099, "easy_axis": "c", "direction_is_clear_of_the_known_error": null, "anisotropy_field_T": 2.3, "magnetic_hardness_parameter": 2.13, "bound_on_the_energy_product_kJ_per_m3": 13, "spin_magnetisation_T": 0.25, "orbital_moments_μB": {"spins along c": {"Ti": -0.005, "V": -0.02, "Se1": 0.006, "Se2": 0.009, "Se3": 0.007, "Se4": 0.001}, "spins along a": {"Ti": -0.004, "V": -0.014, "Se1": 0.003, "Se2": 0.008, "Se3": 0.005, "Se4": 0.002}}}, "ground_state": {"method": "r²SCAN", "program": "dft", "energy_above_hull_meV_per_atom": 0, "magnetic_order": "ferromagnetic", "kind_of_order_is_decided_in_this_method": false}, "notes_on_the_results": {"notes": ["These values may be far off, even in sign, since it is an insulator whose Ti has 0 of one spin's d orbitals, and none of the other's, over 80% full.", "Spin–orbit coupling is added to the collinear state by second variation. In r²SCAN the spin moments within atomic spheres are Ti 0.43, V 1.72, Se1 −0.08, Se2 −0.14, Se3 −0.08, Se4 −0.05 μB. The magnetic atoms are taken to be those of Ti and V. Without spin–orbit coupling, and on a rough k-mesh, the gap is about 0.1 eV.", "The easy axis comes out as c. Spins at right angles to it, along a, cost 0.099 meV per magnetic atom more, so K = 0.228 MJ/m³, to within about 0.032 from the k-points and their smearing. In our tests on insulators semilocal functionals have missed by as much as this K, so which direction is easiest is in some doubt.", "In meV per magnetic atom, the energy along a less that along c is made of +0.107 from spin–orbit coupling in second variation and −0.008 from the dipolar fields between the atoms (without a sample's shape). Half the change in each element's spin–orbit energy is Ga +0.000, Ti −0.003, V +0.065, Se +0.043. That splits what two elements cause together equally between them, and would add up to the first part if second order were exact.", "Orbital moments are means over a site's atoms, projected on orthogonalised (Löwdin) atomic orbitals, in second variation, and positive where parallel to the atom's spin.", "The dipolar part is summed over the spin density of the run without spin–orbit coupling. It leaves out each atom's field on itself, taking an atom to be all the points that lie nearest to it. With touching spheres as the atoms, it would be −0.007 meV per magnetic atom, in place of −0.008.", "In its projected form, r²SCAN sees the spin density only along the direction that is being tested, so a tilt of the spins away from that direction has no exchange field. Symmetry lets the spins cant when they lie along some of these directions. The projected form leaves out the energy of that canting, which can exceed the whole anisotropy, and reverse its sign. Second variation in the multicollinear form, which includes canting but can also give an ion a false anisotropy, above all one of spin ½, would make the whole energy along a less that along c +0.063 meV per magnetic atom, in place of +0.099.", "The finest k-mesh has 1,000 points, with a smearing of 0.1 eV. The directions are compared by their free energies at that smearing. The PAW data and the cutoff, of 495 eV, are the defaults of the DFT code.", "The remaining notes are on the crystal's structure and ground state.", "The magnetic order is undecided, since the lowest states are too close to rank with confidence.", "The gap depends on the order: in r²SCAN and on the same k-points, another state, with opposed spins and no net moment, has a gap of 0.67 eV.", "The Ti ions lie on a symmetry axis and, by a rough count from the net moment, may have their d level partly filled, and no run started from a Jahn–Teller distortion that alternates from ion to ion. So r²SCAN could have missed a gap that needs such a distortion, or an order of the orbitals or charges.", "Calculated moments can open a gap as narrow as this crystal's in one that is really a metal, as r²SCAN's do in TaSe₂, though a real gap may also be wider."]}, "run_times": {"this_property": ["r²SCAN single point (13 atoms, 5×5×5 k-mesh, spin-polarised): 35 s on 4 vCPUs (Intel Xeon).", "NumPy and SciPy, dipolar sum over the spin density: 10 s on 4 vCPUs (Intel Xeon).", "r²SCAN single point with force-theorem magnetic anisotropy, continued from the converged state, 2 runs (13 atoms, 5×5×5 k-mesh, 10×10×10 k-mesh for the non-self-consistent bands, spin-polarised): 4.8 to 5.0 min each on 4 vCPUs (Intel Xeon).", "Together these used 42 vCPU-minutes."]}}